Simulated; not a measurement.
{"formula": "BaCe2MnN4", "space_group": "Cmcm", "property": "effective masses", "method": {"name": "r²SCAN without spin–orbit coupling or phonons, as the bare bands' conductivity masses, averaged over each edge's carriers at 300 K", "program": "The DFT code and BoltzTraP2 26.3.1", "known_error": "We have no test on magnets or on bands as narrow as its holes', whose masses depend strongly on the functional, and whose real carriers often hop as small polarons."}, "notes": ["A carrier's mass is the harmonic mean over directions.", "The distance to the next band is the least at one k-point, among the states within 0.1 eV of the edge.", "The masses are averaged over magnetic domains.", "The moments are held in their order, which a real crystal may have lost at 300 K. Another order, even of nearly the same energy, can halve or double a heavy mass.", "The remaining notes are on the crystal's structure and ground state.", "r²SCAN can choose the wrong magnetic order, or give one to a crystal that really has none."], "caution": "Some of these results are doubtful; see the notes after them.", "values": {"electron_mass_mₑ": 2.2, "electron_masses_by_direction_mₑ": {"along a": 1.2, "along c": 3.5, "along b": 3.8}, "electron_density_of_states_mass_mₑ": 1.9, "effective_density_of_conduction_states_at_300_K_per_cm3": 6.5e+19, "distance_to_the_next_conduction_band_of_its_spin_eV": 0.0, "hole_mass_mₑ": 4.2, "hole_masses_by_direction_mₑ": {"along a": 2.2, "along c": 7.3, "along b": 8.0}, "hole_density_of_states_mass_mₑ": 6.3, "effective_density_of_valence_states_at_300_K_per_cm3": 4e+20, "distance_to_the_next_valence_band_of_its_spin_eV": 0.0}, "structure": {"cell": {"a": 3.611, "b": 12.156, "c": 11.972}, "sites": [["Ba", "4c", 0, 0.0985, 0.25], ["Ce", "8f", 0, 0.3676, 0.0496], ["Mn", "4c", 0, 0.8292, 0.25], ["N", "4a", 0, 0, 0], ["N", "4c", 0, 0.4082, 0.25], ["N", "8f", 0, 0.2535, 0.6077]], "relaxed_in": "r²SCAN", "starting_structure": "a calculated one from the Alexandria database"}, "ground_state": {"method": "r²SCAN", "program": "dft", "energy_above_hull_meV_per_atom": 20, "magnetic_order": "antiferromagnetic"}, "notes_on_the_results": {"notes": ["The gap of these bands, 0.29 eV, is well under HSE06's, 0.90, but HSE06 can overstate the gaps of such compounds, so either may be the nearer.", "The real crystal may be a metal, without these band edges.", "The conduction band may be cerium's 4f, which r²SCAN misplaces.", "The magnetic cell is twice as large as the crystal's primitive cell. That folds the bands, so the next band can be the same one, brought from another wavevector.", "A check of the slopes at some points suggests that the interpolation makes the holes about 7% too light.", "The remaining notes are on the crystal's structure and ground state.", "Calculated moments can open a gap as narrow as this crystal's in one that is really a metal, as r²SCAN's do in TaSe₂, though a real gap may also be wider."]}, "run_times": {"this_property": ["r²SCAN single point with band energies, 8 runs (32 atoms, 96 k-points, spin-polarised): from 69 s (bands at 1 k-point) to 6.2 min (bands at 160 k-points) on 16 vCPUs (Intel Xeon), summing to 32 min.", "BoltzTraP2, band interpolation and Boltzmann transport (32 atoms, 46 bands, 504 irreducible k-points): 13 s on 4 vCPUs (AMD EPYC).", "Together these used 8.5 vCPU-hours."]}}